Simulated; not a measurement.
{"formula": "Cu6Au", "space_group": "R-3m", "property": "orbital make-up of the electronic states", "method": {"name": "r²SCAN, with Löwdin's projections of the states", "program": "our DFT code", "known_error": "In our tests on 61 crystals, our DFT code and VASP agreed within 0.05 eV on a centre and 1 point on a share nine times in ten, but another choice of orbitals often changes a share by 10 to 60% of itself, and typically moves a centre by 0.1 eV, or by 0.3 for an early metal's d and 0.7 for a metal's p."}, "notes": ["Our DFT code projects the states on free atoms' orbitals, made orthogonal by Löwdin's method, and our own script averages over energy, so counts and shares are approximate.", "A shell's centre is the mean energy of the middle 80% of its filled states, over all its element's atoms, and its marks are the means around their 10% and 90% points. Its count includes its share of the bonds, so a formally empty shell has one too.", "Energies are from the Fermi level, and states are counted down to −12 eV. A shell may have gaps between its marks, so its centre is a mean and needn't be a level. Weight in a distant band can pull a mark far out, and the centre too.", "Densities of states are of both spins, and are converged to about 5%, except beside narrow peaks and in dips. Those at the Fermi level are averaged over about 0.1 eV, so beside a steep edge they take in its tail.", "These states are calculated without spin–orbit coupling, which would split Au 5d."], "caution": "Some of these results are doubtful; see the notes after them.", "values": {"filled_shells": {"Cu 3d": {"electrons_per_atom": 9.8, "centre_eV": -2.83, "lower_mark_eV": -4.4, "upper_mark_eV": -1.8}, "Au 5d": {"electrons_per_atom": 9.7, "centre_eV": -5.21, "lower_mark_eV": -6.4, "upper_mark_eV": -2.3}}, "states_at_the_fermi_level_per_eV_per_atom": 0.3, "mean_states_per_eV_per_atom_in_ranges_from_the_fermi_level": {"−1.5 to 0 eV": 0.35, "−0.3 to 0 eV": 0.31, "0 to 0.3 eV": 0.28, "0 to 1.5 eV": 0.26}, "shares_at_the_fermi_level_percent": {"Cu 3d": 29, "Au 5d": 4, "the rest": 67}, "states_at_the_fermi_level_per_eV_per_atom_of_its_element": {"Cu 3d": 0.1, "Au 5d": 0.088}}, "structure": {"cell": {"a": 4.111, "c": 17.85}, "sites": [["Cu", "6c", 0, 0, 0.1448], ["Cu", "6c", 0, 0, 0.2794], ["Cu", "6c", 0, 0, 0.4302], ["Au", "3a", 0, 0, 0]], "relaxed_in": "r²SCAN", "starting_structure": "a calculated one from the Alexandria database"}, "ground_state": {"method": "r²SCAN", "program": "our DFT code", "energy_above_hull_meV_per_atom": 49, "magnetic_order": "none"}, "notes_on_the_results": {"notes": ["Within 1.5 eV of the Fermi level the density of states, per eV and atom and averaged over about 0.1 eV, is highest (1.18) at the lower end of that range. Within 1.5 eV of the Fermi level it is lowest (0.24) at the upper end of that range.", "The rest of the states lies in shells that aren't named, such as most elements' outer s, or in no orbital, as between the atoms. At the Fermi level it is so large that the named shells are a poor description. Most metals' empty p shells aren't projected on, so their neighbours' counts and shares take in part of that weight."]}, "run_times": {"this_property": ["Our DFT code, r²SCAN single point with density of states (7 atoms, 10×10×10 k-mesh, 19×19×19 k-mesh for the density of states): 26 s on 16 vCPUs (AMD EPYC)."]}}